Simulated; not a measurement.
{"formula": "CsSbO2", "space_group": "C2/c", "property": "dielectric response", "method": {"name": "r²SCAN perturbation theory, at 0 K", "program": "dft", "known_error": "In our tests against measurements, in r²SCAN, electronic permittivities of main-group and closed-shell compounds were typically 4% too high (65 crystals), and static ones under 20 were 4% off (85, mostly measured at room temperature)."}, "notes": ["The indices and the reflectance, at normal incidence, hold well below the gap and above the vibrations, and the polarisability is by Clausius and Mossotti's relation. A single permittivity is a mean over directions, and the single index and the reflectance follow from the mean electronic permittivity. The principal indices are listed lowest first, and the birefringence is their spread.", "Tensors have x along a and y in the plane of a and b, and a Born tensor is that of the atom at its site's listed position, with a row for each direction of the field.", "The listed frequencies are harmonic, at Γ and transverse, with each degenerate set given once. Stability away from Γ wasn't calculated.", "The values leave out spin–orbit coupling.", "The remaining notes are on the crystal's structure and ground state.", "The gap in r²SCAN is typically 20 to 30% too narrow, by our tests."], "values": {"static_permittivity": 9.29, "electronic_permittivity": 3.38, "ionic_permittivity": 5.91, "refractive_index": 1.84, "principal_refractive_indices": [1.753, 1.769, 1.986], "birefringence": 0.233, "reflectance_below_the_gap": 0.087, "electronic_polarisability_Å3_per_formula_unit": 10.2, "static_permittivity_tensor": [[7.84, 0, -2.7], [0, 6.5, 0], [-2.7, 0, 13.5]], "electronic_permittivity_tensor": [[3.25, 0, -0.35], [0, 3.13, 0], [-0.35, 0, 3.76]], "born_charges_e": [{"site": "Cs", "mean": 1.36, "tensor": [[1.38, 0, 0.27], [0, 1.32, 0], [0.26, 0, 1.37]]}, {"site": "Sb", "mean": 2.62, "tensor": [[2.13, 0, -1.18], [0, 1.65, 0], [-1.13, 0, 4.09]]}, {"site": "O", "mean": -1.99, "tensor": [[-1.76, 0.84, 0.46], [0.29, -1.49, -0.17], [0.43, -0.81, -2.73]]}], "infrared_active_frequencies_cm-1": [67, 71, 89, 137, 277, 317, 403, 539, 626], "permittivity_that_each_adds": [0.48, 0.89, 0.74, 0.7, 2.6, 0.12, 0.03, 0.27, 0.09], "other_optical_frequencies_cm-1": [49, 57, 69, 81, 160, 177, 218, 223, 415, 424, 576, 611], "highest_polar_longitudinal_frequency_cm-1": 654}, "structure": {"cell": {"a": 8.119, "b": 10.004, "c": 5.583, "beta": 121.77}, "sites": [["Cs", "4e", 0, 0.1478, 0.25], ["Sb", "4e", 0, 0.5797, 0.25], ["O", "8f", 0.1706, 0.4577, 0.2012]], "relaxed_in": "r²SCAN", "starting_structure": "a measured one from the Crystallography Open Database"}, "ground_state": {"method": "r²SCAN", "program": "dft", "energy_above_hull_meV_per_atom": 0, "magnetic_order": "none"}, "notes_on_the_results": {"notes": ["Of the 5.91 that the ions add to the mean permittivity, 2.60 comes from the vibration at 277 cm⁻¹ (kinetic energy 82% O and 18% Sb), 0.89 from that at 71 cm⁻¹ (54% Cs, 36% Sb and 10% O) and 0.74 from that at 89 cm⁻¹ (52% Cs, 36% Sb and 12% O). The lowest vibration that adds 0.1 or more is at 67 cm⁻¹ (53% Cs and 39% Sb), and adds 0.48. The polar vibrations' mean frequency, weighted by what each adds and taken over inverse squares, is 115 cm⁻¹.", "The lowest optical vibration's kinetic energy is 63% Sb and 33% O, and the highest one's 90% O.", "The structure's symmetry forbids piezoelectricity."]}, "run_times": {"this_property": ["r²SCAN DFPT Γ-point phonons, permittivity and Born charges with their ground state (8 atoms, 80 k-points, further k-points of its own for the field's response): 22 s on 16 vCPUs (AMD EPYC)."]}}